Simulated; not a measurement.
{"material": "amorphous Si₀.₉Al₀.₁O₀.₇₈N₀.₇₈ on 4H-SiC", "family": "amorphous insulators on GaN and silicon carbide", "design": {"channel": "4H-SiC", "host": "Si", "guest": "Al", "share": 0.1, "nitrogen": 0.5}, "what": "one periodic stack of amorphous Si₀.₉Al₀.₁O₀.₇₈N₀.₇₈ and 4H-SiC(0001), with two interfaces", "formula": "Al5C120H24N43O43Si164", "method": "Quenched from the melt with the learned potential PET-MAD, and partly relaxed in r²SCAN with the channel's inner planes held. The barriers use this stack's line-up, HSE06 edges for the channel, and dielectric-dependent PBE0 edges for the vibrating glass. The channel is two mirrored halves, whose backs are capped with hydrogen and face each other across a gap.", "check_against_measurements": {"summary": "Barriers for holes were compared with 18 photoemission values from three groups, mostly of simple oxides on GaN. A change of insulator within one group's values was 0.63 eV off, against 1.03 eV for predicting no change, but among the metal oxides alone it was hardly better than predicting no change. Barriers for electrons failed the same check (1.6 eV off, no better than no change), and oxynitrides, the interface's own dipole and the other properties are unchecked.", "properties": {"barrier for holes": {"bar": "missed, with an error in a change of 0.63 eV, where 0.5 was allowed and predicting no change gives 1.03", "least_change_taken_as_resolved": "0.65 eV"}}, "failed": {"barrier for electrons": "an error in a change of 1.63 eV, against a bar of 0.50 and 1.60 for predicting no change"}}, "known_limit": "Against 12 measured cases on GaN and SiC, ten of this method's conduction edges were within about 0.8 eV, as often high as low. MgO's was about 3 eV too low, and that of an oxide of Al and Ti 1.5 eV too high. So a change in the barrier for electrons between insulators was no better than predicting none.", "caveats": ["By our own rule, a cell is partly crystallised if its cations' strongest Bragg peak is over half a perfect crystal's. Glassy ones have 0.15 to 0.4 of it, and some lie between.", "The hybrid's gaps of these glasses can miss those of real films by about 2 eV either way. Silica's is 9.9 eV against a measured 8.9 (Afanas'ev and Stesmans, 2000), and MgO's barriers on GaN are 2.3 eV for holes and 0.1 for electrons, against a measured 1.2 and 2.8 (Supardan and colleagues, 2019)."], "against_photoemission": "This very pair wasn't compared. In the check's SiO₂ on 4H-SiC, the insulator's conduction edge over the channel's valence edge is 0.13 eV above one group's measured value, and the barrier for holes is 0.88 eV above one group's measured value. Nitrogen moves the valence edge, and this design may miss by another amount.", "quench_ps": 13.8, "partly_crystallised": false, "strongest_bragg_peak_of_the_cations": 0.272, "barriers_ev": {"electrons": 2.721, "holes": 0.41}, "r2scan_gap_at_one_k_point_ev": 1.011, "largest_force_left_ev_angstrom": 0.147, "structure_from_learned_potential": {"lattice_angstrom": [[9.228, 5.328, 0.0], [-9.228, 5.328, 0.0], [0.0, 0.0, 46.62]], "sites_fractional": [["Si", 0.9959, 0.4948, 0.5877], ["Si", 0.158, 0.8269, 0.588], ["Si", 0.0054, 0.0013, 0.5887], ["Si", 0.1684, 0.3324, 0.5896], ["Si", 0.3251, 0.6645, 0.588], ["Si", 0.3389, 0.1691, 0.5866], ["Si", 0.5012, 0.5002, 0.5876], ["Si", 0.6607, 0.8313, 0.5873], ["Si", 0.4995, 0.9991, 0.5865], ["Si", 0.6649, 0.333, 0.5859], ["Si", 0.8286, 0.671, 0.5881], ["Si", 0.8332, 0.169, 0.5887], ["C", 0.1606, 0.6629, 0.5745], ["C", 0.3297, 0.9962, 0.5753], ["C", 0.1686, 0.1676, 0.5745], ["C", 0.3322, 0.5003, 0.5757], ["C", 0.4951, 0.8307, 0.5735], ["C", 0.5004, 0.3349, 0.5727], ["C", 0.6637, 0.6674, 0.5737], ["C", 0.8335, 0.0002, 0.5768], ["C", 0.6667, 0.1663, 0.5741], ["C", 0.8323, 0.5027, 0.5752], ["C", 0.9969, 0.8331, 0.5739], ["C", 0.0008, 0.3313, 0.5746], ["Si", 0.1655, 0.6659, 0.5338], ["Si", 0.3322, 0.999, 0.5339], ["Si", 0.1667, 0.1669, 0.5339], ["Si", 0.3329, 0.4999, 0.5343], ["Si", 0.499, 0.8323, 0.5334], ["Si", 0.4998, 0.3339, 0.533], ["Si", 0.6662, 0.6667, 0.5335], ["Si", 0.8337, 0.0003, 0.5345], ["Si", 0.6669, 0.1665, 0.5335], ["Si", 0.8334, 0.5011, 0.534], ["Si", 0.9993, 0.8334, 0.5337], ["Si", 0.0004, 0.3327, 0.534], ["C", 0.1667, 0.5, 0.5204], ["C", 0.3333, 0.8333, 0.5204], ["C", 0.1667, 1.0, 0.5204], ["C", 0.3333, 0.3333, 0.5204], ["C", 0.5, 0.6667, 0.5204], ["C", 0.5, 0.1667, 0.5204], ["C", 0.6667, 0.5, 0.5204], ["C", 0.8333, 0.8333, 0.5204], ["C", 0.6667, 1.0, 0.5204], ["C", 0.8333, 0.3333, 0.5204], ["C", 0.0, 0.6667, 0.5204], ["C", 0.0, 0.1667, 0.5204], ["Si", 0.1667, 0.5, 0.4798], ["Si", 0.3333, 0.8333, 0.4798], ["Si", 0.1667, 1.0, 0.4798], ["Si", 0.3333, 0.3333, 0.4798], ["Si", 0.5, 0.6667, 0.4798], ["Si", 0.5, 0.1667, 0.4798], ["Si", 0.6667, 0.5, 0.4798], ["Si", 0.8333, 0.8333, 0.4798], ["Si", 0.6667, 1.0, 0.4798], ["Si", 0.8333, 0.3333, 0.4798], ["Si", 0.0, 0.6667, 0.4798], ["Si", 0.0, 0.1667, 0.4798], ["C", 0.1667, 0.6667, 0.4663], ["C", 0.3333, 0.0, 0.4663], ["C", 0.1667, 0.1667, 0.4663], ["C", 0.3333, 0.5, 0.4663], ["C", 0.5, 0.8333, 0.4663], ["C", 0.5, 0.3333, 0.4663], ["C", 0.6667, 0.6667, 0.4663], ["C", 0.8333, 0.0, 0.4663], ["C", 0.6667, 0.1667, 0.4663], ["C", 0.8333, 0.5, 0.4663], ["C", 0.0, 0.8333, 0.4663], ["C", 0.0, 0.3333, 0.4663], ["Si", 0.1667, 0.6667, 0.4258], ["Si", 0.3333, 0.0, 0.4258], ["Si", 0.1667, 0.1667, 0.4258], ["Si", 0.3333, 0.5, 0.4258], ["Si", 0.5, 0.8333, 0.4258], ["Si", 0.5, 0.3333, 0.4258], ["Si", 0.6667, 0.6667, 0.4258], ["Si", 0.8333, 0.0, 0.4258], ["Si", 0.6667, 0.1667, 0.4258], ["Si", 0.8333, 0.5, 0.4258], ["Si", 0.0, 0.8333, 0.4258], ["Si", 0.0, 0.3333, 0.4258], ["C", 1.0, 0.5, 0.4124], ["C", 0.1667, 0.8333, 0.4124], ["C", 0.0, 0.0, 0.4124], ["C", 0.1667, 0.3333, 0.4124], ["C", 0.3333, 0.6667, 0.4124], ["C", 0.3333, 0.1667, 0.4124], ["C", 0.5, 0.5, 0.4124], ["C", 0.6667, 0.8333, 0.4124], ["C", 0.5, 1.0, 0.4124], ["C", 0.6667, 0.3333, 0.4124], ["C", 0.8333, 0.6667, 0.4124], ["C", 0.8333, 0.1667, 0.4124], ["Si", 1.0, 0.5, 0.3718], ["Si", 0.1667, 0.8333, 0.3718], ["Si", 0.0, 0.0, 0.3718], ["Si", 0.1667, 0.3333, 0.3718], ["Si", 0.3333, 0.6667, 0.3718], ["Si", 0.3333, 0.1667, 0.3718], ["Si", 0.5, 0.5, 0.3718], ["Si", 0.6667, 0.8333, 0.3718], ["Si", 0.5, 1.0, 0.3718], ["Si", 0.6667, 0.3333, 0.3718], ["Si", 0.8333, 0.6667, 0.3718], ["Si", 0.8333, 0.1667, 0.3718], ["C", 0.1667, 0.6667, 0.3583], ["C", 0.3333, 0.0, 0.3583], ["C", 0.1667, 0.1667, 0.3583], ["C", 0.3333, 0.5, 0.3583], ["C", 0.5, 0.8333, 0.3583], ["C", 0.5, 0.3333, 0.3583], ["C", 0.6667, 0.6667, 0.3583], ["C", 0.8333, 0.0, 0.3583], ["C", 0.6667, 0.1667, 0.3583], ["C", 0.8333, 0.5, 0.3583], ["C", 0.0, 0.8333, 0.3583], ["C", 0.0, 0.3333, 0.3583], ["H", 0.1667, 0.6667, 0.3353], ["H", 0.3333, 0.0, 0.3353], ["H", 0.1667, 0.1667, 0.3353], ["H", 0.3333, 0.5, 0.3353], ["H", 0.5, 0.8333, 0.3353], ["H", 0.5, 0.3333, 0.3353], ["H", 0.6667, 0.6667, 0.3353], ["H", 0.8333, 0.0, 0.3353], ["H", 0.6667, 0.1667, 0.3353], ["H", 0.8333, 0.5, 0.3353], ["H", 0.0, 0.8333, 0.3353], ["H", 0.0, 0.3333, 0.3353], ["Si", 0.0015, 0.5055, 0.9997], ["Si", 0.1671, 0.8351, 0.9992], ["Si", 0.0047, 0.01, 0.0019], ["Si", 0.1707, 0.344, 0.9989], ["Si", 0.3354, 0.6686, 0.0007], ["Si", 0.3374, 0.1722, 0.9982], ["Si", 0.516, 0.5084, 0.9979], ["Si", 0.6733, 0.841, 0.0004], ["Si", 0.5007, 0.0015, 0.0022], ["Si", 0.6695, 0.3391, 0.9991], ["Si", 0.8423, 0.6804, 0.0016], ["Si", 0.8345, 0.1739, 0.0001], ["C", 0.168, 0.6693, 0.014], ["C", 0.3339, 0.0037, 0.0126], ["C", 0.1729, 0.1765, 0.012], ["C", 0.3427, 0.5047, 0.0119], ["C", 0.5031, 0.8354, 0.0138], ["C", 0.5031, 0.3374, 0.0123], ["C", 0.6732, 0.6745, 0.0136], ["C", 0.8366, 0.0081, 0.0144], ["C", 0.666, 0.1711, 0.0138], ["C", 0.8363, 0.5077, 0.0128], ["C", 0.0072, 0.8424, 0.0144], ["C", 0.0028, 0.3393, 0.0133], ["Si", 0.1663, 0.6667, 0.0541], ["Si", 0.3331, 0.0007, 0.0538], ["Si", 0.1681, 0.169, 0.0536], ["Si", 0.3353, 0.5006, 0.0534], ["Si", 0.5006, 0.8333, 0.0543], ["Si", 0.5003, 0.3339, 0.0534], ["Si", 0.6674, 0.6677, 0.0541], ["Si", 0.8336, 0.0015, 0.0544], ["Si", 0.6663, 0.1675, 0.0542], ["Si", 0.8341, 0.5014, 0.0539], ["Si", 0.0014, 0.8345, 0.0546], ["Si", 0.0006, 0.3344, 0.0539], ["C", 0.1667, 0.5, 0.0674], ["C", 0.3333, 0.8333, 0.0674], ["C", 0.1667, 1.0, 0.0674], ["C", 0.3333, 0.3333, 0.0674], ["C", 0.5, 0.6667, 0.0674], ["C", 0.5, 0.1667, 0.0674], ["C", 0.6667, 0.5, 0.0674], ["C", 0.8333, 0.8333, 0.0674], ["C", 0.6667, 1.0, 0.0674], ["C", 0.8333, 0.3333, 0.0674], ["C", 0.0, 0.6667, 0.0674], ["C", 0.0, 0.1667, 0.0674], ["Si", 0.1667, 0.5, 0.108], ["Si", 0.3333, 0.8333, 0.108], ["Si", 0.1667, 1.0, 0.108], ["Si", 0.3333, 0.3333, 0.108], ["Si", 0.5, 0.6667, 0.108], ["Si", 0.5, 0.1667, 0.108], ["Si", 0.6667, 0.5, 0.108], ["Si", 0.8333, 0.8333, 0.108], ["Si", 0.6667, 1.0, 0.108], ["Si", 0.8333, 0.3333, 0.108], ["Si", 0.0, 0.6667, 0.108], ["Si", 0.0, 0.1667, 0.108], ["C", 0.1667, 0.6667, 0.1215], ["C", 0.3333, 0.0, 0.1215], ["C", 0.1667, 0.1667, 0.1215], ["C", 0.3333, 0.5, 0.1215], ["C", 0.5, 0.8333, 0.1215], ["C", 0.5, 0.3333, 0.1215], ["C", 0.6667, 0.6667, 0.1215], ["C", 0.8333, 0.0, 0.1215], ["C", 0.6667, 0.1667, 0.1215], ["C", 0.8333, 0.5, 0.1215], ["C", 0.0, 0.8333, 0.1215], ["C", 0.0, 0.3333, 0.1215], ["Si", 0.1667, 0.6667, 0.162], ["Si", 0.3333, 0.0, 0.162], ["Si", 0.1667, 0.1667, 0.162], ["Si", 0.3333, 0.5, 0.162], ["Si", 0.5, 0.8333, 0.162], ["Si", 0.5, 0.3333, 0.162], ["Si", 0.6667, 0.6667, 0.162], ["Si", 0.8333, 0.0, 0.162], ["Si", 0.6667, 0.1667, 0.162], ["Si", 0.8333, 0.5, 0.162], ["Si", 0.0, 0.8333, 0.162], ["Si", 0.0, 0.3333, 0.162], ["C", 1.0, 0.5, 0.1754], ["C", 0.1667, 0.8333, 0.1754], ["C", 0.0, 0.0, 0.1754], ["C", 0.1667, 0.3333, 0.1754], ["C", 0.3333, 0.6667, 0.1754], ["C", 0.3333, 0.1667, 0.1754], ["C", 0.5, 0.5, 0.1754], ["C", 0.6667, 0.8333, 0.1754], ["C", 0.5, 1.0, 0.1754], ["C", 0.6667, 0.3333, 0.1754], ["C", 0.8333, 0.6667, 0.1754], ["C", 0.8333, 0.1667, 0.1754], ["Si", 1.0, 0.5, 0.216], ["Si", 0.1667, 0.8333, 0.216], ["Si", 0.0, 0.0, 0.216], ["Si", 0.1667, 0.3333, 0.216], ["Si", 0.3333, 0.6667, 0.216], ["Si", 0.3333, 0.1667, 0.216], ["Si", 0.5, 0.5, 0.216], ["Si", 0.6667, 0.8333, 0.216], ["Si", 0.5, 1.0, 0.216], ["Si", 0.6667, 0.3333, 0.216], ["Si", 0.8333, 0.6667, 0.216], ["Si", 0.8333, 0.1667, 0.216], ["C", 0.1667, 0.6667, 0.2296], ["C", 0.3333, 0.0, 0.2296], ["C", 0.1667, 0.1667, 0.2296], ["C", 0.3333, 0.5, 0.2296], ["C", 0.5, 0.8333, 0.2296], ["C", 0.5, 0.3333, 0.2296], ["C", 0.6667, 0.6667, 0.2296], ["C", 0.8333, 0.0, 0.2296], ["C", 0.6667, 0.1667, 0.2296], ["C", 0.8333, 0.5, 0.2296], ["C", 0.0, 0.8333, 0.2296], ["C", 0.0, 0.3333, 0.2296], ["H", 0.1667, 0.6667, 0.2525], ["H", 0.3333, 0.0, 0.2525], ["H", 0.1667, 0.1667, 0.2525], ["H", 0.3333, 0.5, 0.2525], ["H", 0.5, 0.8333, 0.2525], ["H", 0.5, 0.3333, 0.2525], ["H", 0.6667, 0.6667, 0.2525], ["H", 0.8333, 0.0, 0.2525], ["H", 0.6667, 0.1667, 0.2525], ["H", 0.8333, 0.5, 0.2525], ["H", 0.0, 0.8333, 0.2525], ["H", 0.0, 0.3333, 0.2525], ["N", 0.599, 0.0869, 0.8152], ["O", 0.1138, 0.616, 0.6757], ["N", 0.688, 0.3554, 0.9623], ["O", 0.6696, 0.0203, 0.9132], ["Si", 0.5862, 0.77, 0.7548], ["Si", 0.6447, 0.4622, 0.9401], ["Si", 0.7989, 0.1587, 0.897], ["Si", 0.6548, 0.6715, 0.6385], ["O", 0.0509, 0.7356, 0.8297], ["N", 0.2282, 0.2219, 0.672], ["N", 0.8232, 0.3763, 0.671], ["Si", 0.0639, 0.0268, 0.7966], ["Si", 0.4287, 0.9707, 0.686], ["N", 0.3176, 0.5326, 0.6738], ["O", 0.4657, 0.6374, 0.7756], ["O", 0.9881, 0.4714, 0.6226], ["Si", 0.336, 0.5612, 0.7513], ["Si", 0.6587, 0.028, 0.8417], ["N", 0.5027, 0.3635, 0.917], ["N", 0.2706, 0.8566, 0.8642], ["O", 0.3694, 0.8552, 0.9188], ["O", 0.0428, 0.0546, 0.8772], ["N", 0.084, 0.7548, 0.7258], ["O", 0.9951, 0.0036, 0.9668], ["O", 0.7493, 0.8444, 0.8739], ["Si", 0.6727, 0.4626, 0.8347], ["N", 0.6283, 0.8083, 0.6245], ["N", 0.8115, 0.3166, 0.9116], ["N", 0.6974, 0.6373, 0.8353], ["O", 0.4459, 0.9791, 0.72], ["Al", 0.9964, 0.6978, 0.9384], ["O", 0.4812, 0.586, 0.8718], ["N", 0.5353, 0.3443, 0.8129], ["O", 0.0146, 0.3718, 0.7992], ["N", 0.7852, 0.144, 0.8619], ["O", 0.7829, 0.3488, 0.7732], ["Si", 0.1951, 0.1644, 0.6365], ["N", 0.1763, 0.3118, 0.6263], ["N", 0.5302, 0.5014, 0.6248], ["Si", 0.4876, 0.1367, 0.7352], ["O", 0.507, 0.9839, 0.6216], ["N", 0.6091, 0.9227, 0.771], ["Si", 0.4889, 0.8356, 0.6349], ["O", 0.1169, 0.8099, 0.906], ["N", 0.3234, 0.6877, 0.625], ["O", 0.7586, 0.8493, 0.746], ["O", 0.8216, 0.4689, 0.8203], ["Si", 0.8285, 0.3341, 0.9484], ["O", 0.8655, 0.7221, 0.9655], ["N", 0.9938, 0.5552, 0.8769], ["N", 0.9976, 0.4973, 0.9607], ["N", 0.0308, 0.3419, 0.6705], ["Si", 0.1003, 0.2102, 0.8941], ["O", 0.2405, 0.6379, 0.7447], ["O", 0.0949, 0.0097, 0.7106], ["O", 0.1713, 0.3744, 0.9638], ["Si", 0.926, 0.4558, 0.7954], ["O", 0.5638, 0.1133, 0.6723], ["N", 0.171, 0.8236, 0.962], ["N", 0.4795, 0.6596, 0.7252], ["N", 0.4796, 0.1033, 0.7698], ["O", 0.9873, 0.8057, 0.6721], ["Si", 0.3618, 0.2983, 0.8231], ["O", 0.1213, 0.8035, 0.6229], ["Si", 0.8068, 0.0202, 0.7582], ["N", 0.6957, 0.8572, 0.9633], ["Si", 0.1459, 0.7841, 0.7983], ["Si", 0.0757, 0.8535, 0.702], ["Al", 0.8906, 0.7595, 0.8313], ["O", 0.6486, 0.3258, 0.6209], ["Al", 0.6687, 0.0053, 0.9492], ["O", 0.2306, 0.394, 0.7574], ["O", 0.8327, 0.1864, 0.6242], ["N", 0.2042, 0.1943, 0.8057], ["Si", 0.0813, 0.742, 0.8684], ["Si", 0.8521, 0.8674, 0.9528], ["N", 0.2572, 0.6119, 0.8543], ["Si", 0.818, 0.4588, 0.8929], ["Si", 0.9864, 0.4546, 0.6901], ["N", 0.809, 0.5638, 0.9206], ["N", 0.8243, 0.7057, 0.6254], ["O", 0.5632, 0.5194, 0.9635], ["Si", 0.4763, 0.6566, 0.6899], ["N", 0.8185, 0.1511, 0.7372], ["O", 0.945, 0.9291, 0.8207], ["N", 0.3261, 0.8297, 0.8055], ["Si", 0.6525, 0.2832, 0.6845], ["Si", 0.194, 0.3599, 0.6629], ["O", 0.3762, 0.1887, 0.7214], ["N", 0.3814, 0.1081, 0.9027], ["Si", 0.328, 0.8267, 0.9521], ["Al", 0.106, 0.2809, 0.7842], ["Si", 0.1295, 0.5103, 0.8808], ["O", 0.5517, 0.347, 0.6705], ["N", 0.4274, 0.8141, 0.6717], ["Si", 0.9078, 0.33, 0.6444], ["O", 0.2081, 0.2156, 0.9192], ["Si", 0.2521, 0.122, 0.6975], ["Si", 0.1668, 0.5129, 0.9496], ["O", 0.3751, 0.2701, 0.8591], ["N", 0.543, 0.8377, 0.844], ["Si", 0.5179, 0.3398, 0.6365], ["N", 0.0352, 0.623, 0.7796], ["O", 0.3416, 0.1723, 0.9628], ["N", 0.6663, 0.3891, 0.8692], ["N", 0.6516, 0.2752, 0.7212], ["Si", 0.6152, 0.7209, 0.8548], ["O", 0.1703, 0.5369, 0.9156], ["O", 0.9472, 0.7835, 0.8691], ["N", 0.1669, 0.3684, 0.8746], ["Si", 0.3214, 0.4928, 0.856], ["Si", 0.3496, 0.2085, 0.9287], ["Si", 0.494, 0.9682, 0.7882], ["N", 0.3577, 0.1911, 0.6237], ["Si", 0.9094, 0.8984, 0.8857], ["Si", 0.9954, 0.8296, 0.638], ["O", 0.1271, 0.9169, 0.7862], ["Si", 0.8071, 0.2967, 0.7389], ["O", 0.355, 0.45, 0.8252], ["O", 0.4882, 0.9687, 0.9658], ["Si", 0.3553, 0.7864, 0.8412], ["Si", 0.2629, 0.6495, 0.6601], ["Si", 0.4924, 0.2836, 0.8838], ["N", 0.3162, 0.6675, 0.9635], ["O", 0.9541, 0.1822, 0.9098], ["Al", 0.6053, 0.2405, 0.7951], ["O", 0.6199, 0.68, 0.6728], ["O", 0.2758, 0.9838, 0.6814], ["O", 0.8927, 0.8681, 0.9198], ["N", 0.0442, 0.0039, 0.6261], ["N", 0.9704, 0.0859, 0.7755], ["N", 0.8124, 0.1803, 0.9639], ["Si", 0.2988, 0.926, 0.8979], ["N", 0.961, 0.4562, 0.726], ["Si", 0.0791, 0.6209, 0.7437]]}, "structure_after_r2scan": {"lattice_angstrom": [[9.228, 5.328, 0.0], [-9.228, 5.328, 0.0], [0.0, 0.0, 46.62]], "sites_fractional": [["Si", 0.9945, 0.4919, 0.5879], ["Si", 0.1566, 0.824, 0.5883], ["Si", 0.0043, 0.9985, 0.5888], ["Si", 0.1669, 0.329, 0.5898], ["Si", 0.3234, 0.6614, 0.5882], ["Si", 0.3382, 0.1665, 0.5867], ["Si", 0.5005, 0.4973, 0.5878], ["Si", 0.6595, 0.8285, 0.5876], ["Si", 0.4985, 0.996, 0.5866], ["Si", 0.6638, 0.33, 0.586], ["Si", 0.8276, 0.6681, 0.5881], ["Si", 0.832, 0.1668, 0.5887], ["C", 0.1593, 0.6604, 0.5745], ["C", 0.3288, 0.9935, 0.5754], ["C", 0.1675, 0.1649, 0.5744], ["C", 0.3313, 0.4976, 0.5759], ["C", 0.4942, 0.8282, 0.5735], ["C", 0.4998, 0.3325, 0.5727], ["C", 0.6629, 0.665, 0.5736], ["C", 0.8324, 0.9979, 0.5769], ["C", 0.6654, 0.1637, 0.574], ["C", 0.8312, 0.4999, 0.5752], ["C", 0.9961, 0.8307, 0.5738], ["C", 0.9999, 0.3291, 0.5746], ["Si", 0.1652, 0.6654, 0.534], ["Si", 0.3319, 0.9983, 0.5341], ["Si", 0.1665, 0.1664, 0.534], ["Si", 0.3328, 0.4995, 0.5345], ["Si", 0.4987, 0.8319, 0.5336], ["Si", 0.4998, 0.3335, 0.5331], ["Si", 0.6659, 0.6663, 0.5336], ["Si", 0.8336, 0.9998, 0.5347], ["Si", 0.6667, 0.1661, 0.5337], ["Si", 0.8333, 0.5006, 0.5341], ["Si", 0.9992, 0.8329, 0.5338], ["Si", 0.0004, 0.3324, 0.5342], ["C", 0.1667, 0.5, 0.5204], ["C", 0.3333, 0.8333, 0.5204], ["C", 0.1667, 1.0, 0.5204], ["C", 0.3333, 0.3333, 0.5204], ["C", 0.5, 0.6667, 0.5204], ["C", 0.5, 0.1667, 0.5204], ["C", 0.6667, 0.5, 0.5204], ["C", 0.8333, 0.8333, 0.5204], ["C", 0.6667, 1.0, 0.5204], ["C", 0.8333, 0.3333, 0.5204], ["C", 0.0, 0.6667, 0.5204], ["C", 0.0, 0.1667, 0.5204], ["Si", 0.1667, 0.5, 0.4798], ["Si", 0.3333, 0.8333, 0.4798], ["Si", 0.1667, 1.0, 0.4798], ["Si", 0.3333, 0.3333, 0.4798], ["Si", 0.5, 0.6667, 0.4798], ["Si", 0.5, 0.1667, 0.4798], ["Si", 0.6667, 0.5, 0.4798], ["Si", 0.8333, 0.8333, 0.4798], ["Si", 0.6667, 1.0, 0.4798], ["Si", 0.8333, 0.3333, 0.4798], ["Si", 0.0, 0.6667, 0.4798], ["Si", 0.0, 0.1667, 0.4798], ["C", 0.1667, 0.6667, 0.4663], ["C", 0.3333, 0.0, 0.4663], ["C", 0.1667, 0.1667, 0.4663], ["C", 0.3333, 0.5, 0.4663], ["C", 0.5, 0.8333, 0.4663], ["C", 0.5, 0.3333, 0.4663], ["C", 0.6667, 0.6667, 0.4663], ["C", 0.8333, 0.0, 0.4663], ["C", 0.6667, 0.1667, 0.4663], ["C", 0.8333, 0.5, 0.4663], ["C", 0.0, 0.8333, 0.4663], ["C", 0.0, 0.3333, 0.4663], ["Si", 0.1667, 0.6667, 0.4258], ["Si", 0.3333, 0.0, 0.4258], ["Si", 0.1667, 0.1667, 0.4258], ["Si", 0.3333, 0.5, 0.4258], ["Si", 0.5, 0.8333, 0.4258], ["Si", 0.5, 0.3333, 0.4258], ["Si", 0.6667, 0.6667, 0.4258], ["Si", 0.8333, 0.0, 0.4258], ["Si", 0.6667, 0.1667, 0.4258], ["Si", 0.8333, 0.5, 0.4258], ["Si", 0.0, 0.8333, 0.4258], ["Si", 0.0, 0.3333, 0.4258], ["C", 1.0, 0.5, 0.4124], ["C", 0.1667, 0.8333, 0.4124], ["C", 0.0, 0.0, 0.4124], ["C", 0.1667, 0.3333, 0.4124], ["C", 0.3333, 0.6667, 0.4124], ["C", 0.3333, 0.1667, 0.4124], ["C", 0.5, 0.5, 0.4124], ["C", 0.6667, 0.8333, 0.4124], ["C", 0.5, 1.0, 0.4124], ["C", 0.6667, 0.3333, 0.4124], ["C", 0.8333, 0.6667, 0.4124], ["C", 0.8333, 0.1667, 0.4124], ["Si", 1.0, 0.5, 0.3718], ["Si", 0.1667, 0.8333, 0.3718], ["Si", 0.0, 0.0, 0.3718], ["Si", 0.1667, 0.3333, 0.3718], ["Si", 0.3333, 0.6667, 0.3718], ["Si", 0.3333, 0.1667, 0.3718], ["Si", 0.5, 0.5, 0.3718], ["Si", 0.6667, 0.8333, 0.3718], ["Si", 0.5, 1.0, 0.3718], ["Si", 0.6667, 0.3333, 0.3718], ["Si", 0.8333, 0.6667, 0.3718], ["Si", 0.8333, 0.1667, 0.3718], ["C", 0.1667, 0.6667, 0.3583], ["C", 0.3333, 0.0, 0.3583], ["C", 0.1667, 0.1667, 0.3583], ["C", 0.3333, 0.5, 0.3583], ["C", 0.5, 0.8333, 0.3583], ["C", 0.5, 0.3333, 0.3583], ["C", 0.6667, 0.6667, 0.3583], ["C", 0.8333, 0.0, 0.3583], ["C", 0.6667, 0.1667, 0.3583], ["C", 0.8333, 0.5, 0.3583], ["C", 0.0, 0.8333, 0.3583], ["C", 0.0, 0.3333, 0.3583], ["H", 0.1667, 0.6667, 0.3353], ["H", 0.3333, 0.0, 0.3353], ["H", 0.1667, 0.1667, 0.3353], ["H", 0.3333, 0.5, 0.3353], ["H", 0.5, 0.8333, 0.3353], ["H", 0.5, 0.3333, 0.3353], ["H", 0.6667, 0.6667, 0.3353], ["H", 0.8333, 0.0, 0.3353], ["H", 0.6667, 0.1667, 0.3353], ["H", 0.8333, 0.5, 0.3353], ["H", 0.0, 0.8333, 0.3353], ["H", 0.0, 0.3333, 0.3353], ["Si", 0.0001, 0.5012, 0.9997], ["Si", 0.1653, 0.8319, 0.999], ["Si", 0.0028, 0.0062, 0.0016], ["Si", 0.1694, 0.3403, 0.999], ["Si", 0.3335, 0.6652, 0.0006], ["Si", 0.3362, 0.1688, 0.9981], ["Si", 0.5141, 0.5044, 0.9979], ["Si", 0.6719, 0.8373, 0.0002], ["Si", 0.499, 0.9985, 0.002], ["Si", 0.6679, 0.3358, 0.9991], ["Si", 0.8402, 0.6765, 0.0016], ["Si", 0.8329, 0.1699, 0.0], ["C", 0.1665, 0.6664, 0.014], ["C", 0.3326, 0.001, 0.0126], ["C", 0.1713, 0.173, 0.0119], ["C", 0.3416, 0.5019, 0.012], ["C", 0.5018, 0.8327, 0.0137], ["C", 0.5015, 0.3341, 0.0125], ["C", 0.6713, 0.671, 0.0136], ["C", 0.8355, 0.0048, 0.0145], ["C", 0.6648, 0.1679, 0.0138], ["C", 0.8354, 0.5049, 0.0129], ["C", 0.0055, 0.8393, 0.0144], ["C", 0.0014, 0.3357, 0.0135], ["Si", 0.1659, 0.6661, 0.054], ["Si", 0.3329, 0.0002, 0.0537], ["Si", 0.1677, 0.1684, 0.0534], ["Si", 0.3353, 0.5001, 0.0533], ["Si", 0.5005, 0.8327, 0.0542], ["Si", 0.5, 0.3332, 0.0534], ["Si", 0.6671, 0.6672, 0.054], ["Si", 0.8335, 0.0011, 0.0543], ["Si", 0.6658, 0.1668, 0.0541], ["Si", 0.834, 0.5011, 0.0538], ["Si", 0.0013, 0.834, 0.0544], ["Si", 0.0003, 0.3336, 0.0538], ["C", 0.1667, 0.5, 0.0674], ["C", 0.3333, 0.8333, 0.0674], ["C", 0.1667, 1.0, 0.0674], ["C", 0.3333, 0.3333, 0.0674], ["C", 0.5, 0.6667, 0.0674], ["C", 0.5, 0.1667, 0.0674], ["C", 0.6667, 0.5, 0.0674], ["C", 0.8333, 0.8333, 0.0674], ["C", 0.6667, 1.0, 0.0674], ["C", 0.8333, 0.3333, 0.0674], ["C", 0.0, 0.6667, 0.0674], ["C", 0.0, 0.1667, 0.0674], ["Si", 0.1667, 0.5, 0.108], ["Si", 0.3333, 0.8333, 0.108], ["Si", 0.1667, 1.0, 0.108], ["Si", 0.3333, 0.3333, 0.108], ["Si", 0.5, 0.6667, 0.108], ["Si", 0.5, 0.1667, 0.108], ["Si", 0.6667, 0.5, 0.108], ["Si", 0.8333, 0.8333, 0.108], ["Si", 0.6667, 1.0, 0.108], ["Si", 0.8333, 0.3333, 0.108], ["Si", 0.0, 0.6667, 0.108], ["Si", 0.0, 0.1667, 0.108], ["C", 0.1667, 0.6667, 0.1215], ["C", 0.3333, 0.0, 0.1215], ["C", 0.1667, 0.1667, 0.1215], ["C", 0.3333, 0.5, 0.1215], ["C", 0.5, 0.8333, 0.1215], ["C", 0.5, 0.3333, 0.1215], ["C", 0.6667, 0.6667, 0.1215], ["C", 0.8333, 0.0, 0.1215], ["C", 0.6667, 0.1667, 0.1215], ["C", 0.8333, 0.5, 0.1215], ["C", 0.0, 0.8333, 0.1215], ["C", 0.0, 0.3333, 0.1215], ["Si", 0.1667, 0.6667, 0.162], ["Si", 0.3333, 0.0, 0.162], ["Si", 0.1667, 0.1667, 0.162], ["Si", 0.3333, 0.5, 0.162], ["Si", 0.5, 0.8333, 0.162], ["Si", 0.5, 0.3333, 0.162], ["Si", 0.6667, 0.6667, 0.162], ["Si", 0.8333, 0.0, 0.162], ["Si", 0.6667, 0.1667, 0.162], ["Si", 0.8333, 0.5, 0.162], ["Si", 0.0, 0.8333, 0.162], ["Si", 0.0, 0.3333, 0.162], ["C", 1.0, 0.5, 0.1754], ["C", 0.1667, 0.8333, 0.1754], ["C", 0.0, 0.0, 0.1754], ["C", 0.1667, 0.3333, 0.1754], ["C", 0.3333, 0.6667, 0.1754], ["C", 0.3333, 0.1667, 0.1754], ["C", 0.5, 0.5, 0.1754], ["C", 0.6667, 0.8333, 0.1754], ["C", 0.5, 1.0, 0.1754], ["C", 0.6667, 0.3333, 0.1754], ["C", 0.8333, 0.6667, 0.1754], ["C", 0.8333, 0.1667, 0.1754], ["Si", 1.0, 0.5, 0.216], ["Si", 0.1667, 0.8333, 0.216], ["Si", 0.0, 0.0, 0.216], ["Si", 0.1667, 0.3333, 0.216], ["Si", 0.3333, 0.6667, 0.216], ["Si", 0.3333, 0.1667, 0.216], ["Si", 0.5, 0.5, 0.216], ["Si", 0.6667, 0.8333, 0.216], ["Si", 0.5, 1.0, 0.216], ["Si", 0.6667, 0.3333, 0.216], ["Si", 0.8333, 0.6667, 0.216], ["Si", 0.8333, 0.1667, 0.216], ["C", 0.1667, 0.6667, 0.2296], ["C", 0.3333, 0.0, 0.2296], ["C", 0.1667, 0.1667, 0.2296], ["C", 0.3333, 0.5, 0.2296], ["C", 0.5, 0.8333, 0.2296], ["C", 0.5, 0.3333, 0.2296], ["C", 0.6667, 0.6667, 0.2296], ["C", 0.8333, 0.0, 0.2296], ["C", 0.6667, 0.1667, 0.2296], ["C", 0.8333, 0.5, 0.2296], ["C", 0.0, 0.8333, 0.2296], ["C", 0.0, 0.3333, 0.2296], ["H", 0.1667, 0.6667, 0.2525], ["H", 0.3333, 0.0, 0.2525], ["H", 0.1667, 0.1667, 0.2525], ["H", 0.3333, 0.5, 0.2525], ["H", 0.5, 0.8333, 0.2525], ["H", 0.5, 0.3333, 0.2525], ["H", 0.6667, 0.6667, 0.2525], ["H", 0.8333, 0.0, 0.2525], ["H", 0.6667, 0.1667, 0.2525], ["H", 0.8333, 0.5, 0.2525], ["H", 0.0, 0.8333, 0.2525], ["H", 0.0, 0.3333, 0.2525], ["N", 0.5917, 0.073, 0.8156], ["O", 0.1139, 0.6104, 0.6764], ["N", 0.687, 0.3503, 0.9624], ["O", 0.6643, 0.0123, 0.9132], ["Si", 0.5804, 0.7571, 0.7548], ["Si", 0.6413, 0.4546, 0.94], ["Si", 0.795, 0.1491, 0.8969], ["Si", 0.6535, 0.6669, 0.6386], ["O", 0.0469, 0.722, 0.8299], ["N", 0.2245, 0.2137, 0.6721], ["N", 0.822, 0.3727, 0.6711], ["Si", 0.0582, 0.0126, 0.7965], ["Si", 0.43, 0.9685, 0.6852], ["N", 0.3164, 0.526, 0.6734], ["O", 0.4585, 0.6243, 0.7754], ["O", 0.9859, 0.4674, 0.6227], ["Si", 0.3283, 0.5504, 0.7512], ["Si", 0.6521, 0.0153, 0.8419], ["N", 0.4997, 0.3536, 0.9172], ["N", 0.2673, 0.8439, 0.864], ["O", 0.3652, 0.8468, 0.9186], ["O", 0.039, 0.043, 0.8774], ["N", 0.0678, 0.7402, 0.7266], ["O", 0.9909, 0.9972, 0.9666], ["O", 0.7436, 0.8286, 0.8745], ["Si", 0.6682, 0.4496, 0.8345], ["N", 0.6248, 0.8018, 0.6246], ["N", 0.809, 0.3076, 0.9117], ["N", 0.6937, 0.6247, 0.8352], ["O", 0.4387, 0.97, 0.7193], ["Al", 0.9917, 0.696, 0.9375], ["O", 0.4775, 0.5721, 0.8718], ["N", 0.5302, 0.3306, 0.813], ["O", 0.009, 0.356, 0.7993], ["N", 0.7807, 0.1311, 0.8619], ["O", 0.7775, 0.3333, 0.7734], ["Si", 0.1942, 0.1591, 0.6367], ["N", 0.1749, 0.3059, 0.6263], ["N", 0.5313, 0.4969, 0.6249], ["Si", 0.4827, 0.1265, 0.7351], ["O", 0.5065, 0.9796, 0.6216], ["N", 0.6057, 0.909, 0.7715], ["Si", 0.4866, 0.8309, 0.6351], ["O", 0.1136, 0.8016, 0.9057], ["N", 0.3212, 0.6842, 0.625], ["O", 0.7522, 0.8352, 0.7455], ["O", 0.8167, 0.4544, 0.8204], ["Si", 0.8265, 0.3277, 0.9483], ["O", 0.8619, 0.717, 0.9656], ["N", 0.991, 0.5443, 0.8771], ["N", 0.9954, 0.4885, 0.961], ["N", 0.029, 0.337, 0.6702], ["Si", 0.0952, 0.1978, 0.8944], ["O", 0.2345, 0.6294, 0.7442], ["O", 0.0926, 0.002, 0.7103], ["O", 0.1712, 0.3702, 0.964], ["Si", 0.9202, 0.4396, 0.7955], ["O", 0.5732, 0.1076, 0.6725], ["N", 0.1674, 0.8186, 0.9619], ["N", 0.4732, 0.6472, 0.7252], ["N", 0.4756, 0.0899, 0.7697], ["O", 0.9805, 0.7991, 0.6724], ["Si", 0.3566, 0.2852, 0.8229], ["O", 0.1177, 0.7977, 0.6231], ["Si", 0.8023, 0.0076, 0.7579], ["N", 0.6931, 0.852, 0.9632], ["Si", 0.141, 0.7692, 0.7983], ["Si", 0.0437, 0.8357, 0.7046], ["Al", 0.8867, 0.7463, 0.8311], ["O", 0.6475, 0.3213, 0.6209], ["Al", 0.6649, 0.9989, 0.949], ["O", 0.2222, 0.3829, 0.7569], ["O", 0.8318, 0.1835, 0.624], ["N", 0.1993, 0.1801, 0.8055], ["Si", 0.078, 0.73, 0.868], ["Si", 0.8486, 0.8612, 0.9525], ["N", 0.2541, 0.5984, 0.8543], ["Si", 0.8147, 0.4495, 0.8929], ["Si", 0.9846, 0.4478, 0.6904], ["N", 0.8054, 0.5555, 0.9205], ["N", 0.823, 0.7037, 0.6253], ["O", 0.561, 0.5127, 0.9638], ["Si", 0.4742, 0.6457, 0.69], ["N", 0.8135, 0.1373, 0.737], ["O", 0.9407, 0.9164, 0.821], ["N", 0.3213, 0.8158, 0.8055], ["Si", 0.6518, 0.2762, 0.6849], ["Si", 0.1908, 0.3523, 0.663], ["O", 0.3699, 0.1775, 0.7216], ["N", 0.3774, 0.0986, 0.9024], ["Si", 0.3237, 0.8208, 0.9517], ["Al", 0.0996, 0.2654, 0.7837], ["Si", 0.1267, 0.4989, 0.8808], ["O", 0.5485, 0.3369, 0.6706], ["N", 0.4262, 0.8094, 0.6715], ["Si", 0.9056, 0.3261, 0.6446], ["O", 0.2026, 0.2028, 0.9196], ["Si", 0.2519, 0.1096, 0.6966], ["Si", 0.1642, 0.5068, 0.9495], ["O", 0.3709, 0.2603, 0.8592], ["N", 0.5393, 0.8248, 0.8441], ["Si", 0.5168, 0.3345, 0.6366], ["N", 0.0284, 0.6075, 0.7799], ["O", 0.3404, 0.1666, 0.9629], ["N", 0.6627, 0.3792, 0.8693], ["N", 0.6473, 0.2662, 0.7214], ["Si", 0.6106, 0.7073, 0.8547], ["O", 0.1679, 0.527, 0.9155], ["O", 0.9437, 0.7715, 0.869], ["N", 0.1629, 0.3562, 0.8751], ["Si", 0.3176, 0.4789, 0.856], ["Si", 0.3465, 0.1989, 0.9286], ["Si", 0.4896, 0.9547, 0.7882], ["N", 0.357, 0.1887, 0.6236], ["Si", 0.9056, 0.8862, 0.8854], ["Si", 0.9933, 0.8252, 0.6383], ["O", 0.1205, 0.901, 0.7864], ["Si", 0.8014, 0.2816, 0.7389], ["O", 0.3495, 0.4364, 0.8251], ["O", 0.4847, 0.9629, 0.9657], ["Si", 0.3513, 0.7726, 0.841], ["Si", 0.2621, 0.6447, 0.6603], ["Si", 0.4892, 0.2752, 0.8837], ["N", 0.3122, 0.6625, 0.9635], ["O", 0.9485, 0.1692, 0.91], ["Al", 0.5997, 0.2265, 0.7951], ["O", 0.6196, 0.6728, 0.673], ["O", 0.289, 0.9929, 0.6784], ["O", 0.8926, 0.8579, 0.9198], ["N", 0.0436, 0.9989, 0.626], ["N", 0.9661, 0.0704, 0.775], ["N", 0.8089, 0.1736, 0.964], ["Si", 0.2947, 0.9164, 0.8973], ["N", 0.956, 0.4431, 0.7262], ["Si", 0.0704, 0.6065, 0.7439]]}, "definitions": "The barrier for holes is the channel's valence edge less the insulator's, and that for electrons is the insulator's conduction edge less the channel's. By our own rule, the glass's valence edge passes over one filled level for every 20 anions, which in oxides usually puts it 0.2 to 0.7 eV under the highest, and with nitrogen can put it further. Its conduction edge passes over up to as many empty levels that are spread over fewer than ten atoms.", "run_times": ["r²SCAN and HSE06 on the channel's crystal (8 atoms): 8 s on 16 vCPUs (Intel Xeon).", "melt, quench and vibrations of the glass with PET-MAD, 6 runs (128 atoms): 2,176 to 3,354 s each on 4 vCPUs (AMD EPYC).", "r²SCAN relaxation of the glass in the DFT code, 6 runs (128 atoms): 141 to 323 s each on 16 vCPUs (Intel Xeon).", "levels of the glass in the DFT code, once with HSE06 and twice with dielectric-dependent PBE0, 6 runs (128 atoms): 265 to 355 s each on 16 vCPUs (Intel Xeon).", "melt and quench of the insulator on the channel with PET-MAD, 10 runs (303 atoms): 710 to 3,395 s each on 16 vCPUs (AMD EPYC, Intel Xeon).", "r²SCAN relaxation of the stack in the DFT code, 10 runs (399 atoms): 198 to 511 s each on 16 vCPUs (Intel Xeon)."]}